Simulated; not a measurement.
{"reaction": "[Ga(H₂O)₆]³⁺ + C₇H₄O₃²⁻ ⇌ [Ga(C₇H₄O₃)(H₂O)₄]⁺ + 2 H₂O", "what": "Binding of C₇H₄O₃²⁻, to give Ga(III) with 1 × salicylate, at a net charge of +1", "ligand": {"name": "salicylate", "as_a_neutral_molecule": "C₇H₆O₃", "SMILES_without_its_movable_protons,_and_with_its_donors_numbered": "[O-:1]c1ccccc1C([O-:2])=[O:3]"}, "about": "An equilibrium in water at 25 °C and infinite dilution, of the sort that decides what wet etches, cleans and polishes dissolve and keep in solution. A complex here has one central atom, and is given in its lowest form found, with whatever number of bound waters that has. Ions and ligands are crossed to fill series, so many of these species would really precipitate, polymerise or react further, or form too slowly to be seen, and none of that is considered.", "series": ["Binding of C₇H₄O₃²⁻, to give M(III) with 1 × salicylate, at a net charge of +1", "Binding of L, with a charge of −2, to give Ga(III) with 1 × L, at a net charge of +1", "Binding of C₇H₄O₃²⁻, to give Ga(III) with n × salicylate, at a net charge of +3 − 2n"], "method": {"solvent": "There are two models of the water, both inside a continuum. The fuller one gives each solute 12 explicit outer waters, beyond any that are bound to its centre. The other has no outer waters. The continuum has no hydrogen bonds, and hydrates small or highly charged ions too weakly, so without outer waters a reaction that neutralises charge is often too favourable by many powers of ten.", "structures": "The learned potential OrbMol-v2, with a cheap continuum and corrections from DFT, searched the number of bound waters, the donors, the protons' places, the shape and the conformation. The lowest forms were then relaxed in B3LYP-D4 by PySCF, in C-PCM water with SMD's radii, with def2-SVP on H to F, def2-TZVP on heavier atoms (less the main groups' f functions), and diffuse functions on N, chalcogens and halogens. They were ranked by their free energy in ωB97M-V, the main method, less 8 kJ/mol for each bound water, which is our estimate of its gain from outer waters. The lowest was given outer waters, as were any close second and any likely form with one or two more bound waters, which may last only among outer ones. The lowest of those was then taken, by that method and the potential's vibrations, or by DFT's own where those were in doubt. It's used in every method. The model with no outer waters uses the form from which that cluster was begun, which needn't be its own lowest. Except under its clusters, a species is described below as it is with no outer waters.", "outer_waters": "The learned potential searched about 250 arrangements of the outer waters on that form, and B3LYP-D4 relaxed the whole of the likeliest cluster in which the solute keeps its protons and ligands. Its vibrations are from one-sided differences of DFT's forces, less the potential's estimate of their anharmonic error. A solute X has the chemical potential of X(H₂O)₁₂, less that of (H₂O)₁₂ at a twelfth of the liquid's concentration. One minimum so stands for the liquid's many arrangements. Bound waters may come off as it relaxes, which leaves more than 12 outer ones, and those further ones are subtracted at water's own chemical potential. The solute's conformation isn't searched again among the waters, so it may keep an inner hydrogen bond that they would really open. A free ligand, or an ion with only water's ligands, usually has the mean of two or three independent searches. Any CCSD(T) value with outer waters is ωB97M-V's, plus what CCSD(T) changes in the reaction without them, in which each proton is for this counted as H₃O⁺ less H₂O. There is none if a species has another form among the waters.", "free_energies": "All methods share the terms for nuclear motion: a rigid rotor with B3LYP-D4's unscaled harmonic vibrations, from differences of its forces, with Grimme's free-rotor entropy for modes under about 100 cm⁻¹. Small imaginary wavenumbers, which waters' nearly free turns often give, count as real. The terms include the spin's multiplicity and the symmetry number, which for a complex and its clusters is that of its donors on the nearest ideal polyhedron, halved if it's chiral and its ligand isn't. A linear complex has the whole molecule's, if that is larger. Other forms, conformers and orbital degeneracy aren't counted. Solutes are at 1 mol/L, and water is the pure liquid.", "energies": "Final energies are single points by PySCF, in the def2-TZVPD basis with density fitting, in SMD's continuum of water at 25 °C, with SMD18's radii for Br and I and at least 2 Å for each metal. Elements past Kr have def2's scalar-relativistic core potentials, and there is no other relativity, no spin–orbit coupling and no counterpoise correction. The second continuum is C-PCM, with 1.2 times the van der Waals radii (1.32 Å for H, and at least 2.4 Å for metals) and no surface tensions. The values in a vacuum are on the same structures. There most ions with two or more negative charges don't bind their last electrons, which only the basis holds in.", "water": "With outer waters, a water molecule's chemical potential is the step from (H₂O)₁₂ to (H₂O)₁₃, by the means of about 16 searches of each. Without them, it's that of one molecule in the continuum, at 55.34 mol/L.", "properties": "Charges, spins and Wiberg's bond orders are of ωB97M-V's orbitals in SMD, in intrinsic atomic orbitals that are built on the free atoms' Hartree–Fock orbitals. The frontier levels are that calculation's too, where the lowest empty one is often a diffuse state, and the dipole is about the centre of mass.", "tests": "Of 464 species that were searched again with twice the starts, 13 came out over 14 kJ/mol lower with outer waters, which is 2.5 powers of ten in a constant, and 13 as much higher. The largest fall was 25 kJ/mol. Of 925 searches of outer waters on ions that had several, 1 ended over 25 kJ/mol above their middle one, or the lower of two. Such a stray is left out, but wouldn't be noticed in a complex with a ligand, which nearly always has only one. In 189 reactions with no outer waters, ωB97M-V/def2-QZVPPD was 2.9 kJ/mol from the main method on average (4.2% of their free energies' mean size). In 189 reactions with no outer waters, ωB97M-V by Psi4 was 0.9 kJ/mol from the main method on average (1.3% of their free energies' mean size).", "runs": "The runs below include those on rival forms, whose warnings needn't apply to the forms that are used."}, "results": [{"model": "with 12 outer waters", "equation": "[Ga(H₂O)₆]³⁺ + C₇H₄O₃²⁻ ⇌ [Ga(C₇H₄O₃)(H₂O)₄]⁺ + 2 H₂O", "known_error": "Against 553 binding constants that were measured, or follow from measured constants, ωB97M-V's values with 12 outer waters were 2.5 powers of ten off on average (50% of their mean size), with a mean error of +1.8. The other methods' average misses were: PBE0-D3(BJ) 3.3, r²SCAN-D4 2.9, CCSD(T) 2.5 (on 131). Between like-charged cases that differ only in the ion or the ligand, the 2741 changes were off by 67% of their measured mean size, and 92% of the 1754 of a power of ten or more had the right sign. Within one oxidation state, the 2708 changes were off by 67% of their measured mean size, and 92% of the 1736 of a power of ten or more had the right sign. The check of ωB97M-V, whose marks were 2 powers of ten, 50% and 85%, was missed. For the 172 with a ligand that we class, like this one, as binding by two donors, the mean error was +2.3, with a standard deviation of 1.8. For the 22 with this case's charges, the mean error was +1.6, with a standard deviation of 1.7. For the 7 with this ion, the mean error was +3.3, with a standard deviation of 3.2. For the 8 with this ligand, the mean error was +1.3, with a standard deviation of 1.3.", "scatter": "Independent searches of one solute's outer waters scatter by about 6 kJ/mol, which here is a standard deviation of about 1.3 in the value.", "log₁₀ K of binding": {"ωB97M-V": 17.5, "PBE0-D3(BJ)": 17.7, "r²SCAN-D4": 17.0}, "agreement": "The 3 methods agree in sign, and span 0.7, or 4% of ωB97M-V's value. They share the structures and the model of the water, whose errors aren't in that spread."}, {"model": "with no outer waters", "equation": "[Ga(H₂O)₆]³⁺ + C₇H₄O₃²⁻ ⇌ [Ga(C₇H₄O₃)(H₂O)₄]⁺ + 2 H₂O", "known_error": "Against 553 binding constants that were measured, or follow from measured constants, ωB97M-V's values with no outer waters were 9.3 powers of ten off on average (185% of their mean size), with a mean error of +9.3. The other methods' average misses were: PBE0-D3(BJ) 10.0, r²SCAN-D4 10.1, LC-ωPBE-D3(BJ) 10.4, CCSD(T) 9.1 (on 188). Between like-charged cases that differ only in the ion or the ligand, the 2741 changes were off by 121% of their measured mean size, and 93% of the 1754 of a power of ten or more had the right sign. Within one oxidation state, the 2708 changes were off by 120% of their measured mean size, and 93% of the 1736 of a power of ten or more had the right sign. The check of ωB97M-V, whose marks were 2 powers of ten, 50% and 85%, was missed. For the 172 with a ligand that we class, like this one, as binding by two donors, the mean error was +9.8, with a standard deviation of 4.6. For the 22 with this case's charges, the mean error was +14.4, with a standard deviation of 6.3. For the 7 with this ion, the mean error was +16.2, with a standard deviation of 8.6. For the 8 with this ligand, the mean error was +15.1, with a standard deviation of 3.9.", "log₁₀ K of binding": {"ωB97M-V": 34.5, "PBE0-D3(BJ)": 34.7, "r²SCAN-D4": 34.5, "LC-ωPBE-D3(BJ)": 34.9}, "agreement": "The 4 methods agree in sign, and span 0.4, or 1% of ωB97M-V's value. They share the structures and the model of the water, whose errors aren't in that spread.", "in_another_continuum": {"ωB97M-V in C-PCM": 49.3}}], "free_energy's_parts_kJ_per_mol": {"ωB97M-V energy in a vacuum": -2521.6, "ωB97M-V SMD solvation": 2339.0, "B3LYP-D4 nuclear motion, with spin and symmetry": -14.5, "total with no outer waters": -197.0, "ωB97M-V change to the model with outer waters": 97.2, "total with 12 outer waters": -99.8}, "second_search": {"about": "The species were searched again, with twice the starts and other random numbers, and their outer waters once more. The record's other values are the first search's.", "equation": "[Ga(H₂O)₆]³⁺ + C₇H₄O₃²⁻ ⇌ [Ga(C₇H₄O₃)(H₂O)₄]⁺ + 2 H₂O", "ωB97M-V's log₁₀ K of binding": {"with 12 outer waters": 14.0, "with no outer waters": 34.7}, "ωB97M-V_free_energy_above_the_first_search's_form_with_no_outer_waters_kJ_per_mol": {"[Ga(H₂O)₆]³⁺": 0.7, "C₇H₄O₃²⁻": -0.4, "[Ga(C₇H₄O₃)(H₂O)₄]⁺": -0.6}}, "species": [{"species": "[Ga(H₂O)₆]³⁺", "spin": "singlet", "coordination_number": 6, "shape": "octahedral", "bonds_to_the_centre": [{"donor": "H₂O", "B3LYP-D4_lengths_Å": [1.991, 1.992, 1.993, 1.997, 1.997, 1.997], "ωB97M-V_bond_orders": [0.4, 0.4, 0.4, 0.41, 0.41, 0.41]}], "ωB97M-V_charges_e": {"Ga": 1.45, "H₂O, on average": 0.26}, "most_positive_proton": {"on": "O", "ωB97M-V_charge_e": 0.459, "B3LYP-D4_bond_length_Å": 0.974}, "ωB97M-V_levels_eV": {"highest filled": -13.334, "lowest empty": 0.024}, "ωB97M-V_dipole_D": 5.44, "ωB97M-V_SMD_solvation_energy_kJ_per_mol": -2002.0, "B3LYP-D4_zero_point_energy_kJ_per_mol": 399.4, "symmetry_number": 24, "searched": {"relaxations by the learned potential": 264, "constitutions ranked by DFT": 7, "forms that DFT began to relax": 4}, "its_clusters_with_outer_waters": [{"hydrogen_bonds_given_to_the_outer_waters": 12, "hydrogen_bonds_taken_from_them": 1, "ωB97M-V_charge_on_them_e": 1.03, "B3LYP-D4_bonds_to_the_centre_Å": {"H₂O": [1.981, 1.985, 1.989, 1.994, 2.031, 2.034]}, "ωB97M-V_chemical_potential_less_that_with_no_outer_waters_kJ_per_mol": -91.6}, {"hydrogen_bonds_given_to_the_outer_waters": 12, "hydrogen_bonds_taken_from_them": 2, "ωB97M-V_charge_on_them_e": 1.04, "B3LYP-D4_bonds_to_the_centre_Å": {"H₂O": [1.981, 1.982, 1.991, 1.997, 2.013, 2.026]}, "ωB97M-V_chemical_potential_less_that_with_no_outer_waters_kJ_per_mol": -92.7}, {"hydrogen_bonds_given_to_the_outer_waters": 12, "hydrogen_bonds_taken_from_them": 1, "ωB97M-V_charge_on_them_e": 1.04, "B3LYP-D4_bonds_to_the_centre_Å": {"H₂O": [1.988, 1.988, 1.991, 1.993, 2.008, 2.031]}, "ωB97M-V_chemical_potential_less_that_with_no_outer_waters_kJ_per_mol": -103.5}]}, {"species": "C₇H₄O₃²⁻", "spin": "singlet", "ωB97M-V_most_negative_donor's_charge_e": -0.87, "ωB97M-V_levels_eV": {"highest filled": -7.191, "lowest empty": 1.165}, "ωB97M-V_dipole_D": 13.85, "ωB97M-V_SMD_solvation_energy_kJ_per_mol": -875.1, "B3LYP-D4_zero_point_energy_kJ_per_mol": 245.5, "symmetry_number": 1, "searched": {"relaxations by the learned potential": 176, "constitutions ranked by DFT": 1, "forms that DFT began to relax": 2}, "its_clusters_with_outer_waters": [{"hydrogen_bonds_given_to_the_outer_waters": 0, "hydrogen_bonds_taken_from_them": 7, "ωB97M-V_charge_on_them_e": -0.63, "ωB97M-V_chemical_potential_less_that_with_no_outer_waters_kJ_per_mol": -45.5}, {"hydrogen_bonds_given_to_the_outer_waters": 0, "hydrogen_bonds_taken_from_them": 7, "ωB97M-V_charge_on_them_e": -0.59, "ωB97M-V_chemical_potential_less_that_with_no_outer_waters_kJ_per_mol": -43.6}, {"hydrogen_bonds_given_to_the_outer_waters": 0, "hydrogen_bonds_taken_from_them": 8, "ωB97M-V_charge_on_them_e": -0.63, "ωB97M-V_chemical_potential_less_that_with_no_outer_waters_kJ_per_mol": -55.2}]}, {"species": "[Ga(C₇H₄O₃)(H₂O)₄]⁺", "spin": "singlet", "coordination_number": 6, "shape": "octahedral", "opposite_each_other": ["H₂O and H₂O", "H₂O and carboxyl O of C₇H₄O₃", "H₂O and phenolic O of C₇H₄O₃"], "bonds_to_the_centre": [{"donor": "phenolic O of C₇H₄O₃", "B3LYP-D4_lengths_Å": [1.877], "ωB97M-V_bond_orders": [0.54]}, {"donor": "carboxyl O of C₇H₄O₃", "B3LYP-D4_lengths_Å": [1.902], "ωB97M-V_bond_orders": [0.5]}, {"donor": "H₂O", "B3LYP-D4_lengths_Å": [2.038, 2.042, 2.059, 2.064], "ωB97M-V_bond_orders": [0.37, 0.37, 0.35, 0.35]}], "ωB97M-V_charges_e": {"Ga": 1.35, "C₇H₄O₃": -1.27, "H₂O, on average": 0.23}, "most_positive_proton": {"on": "O", "ωB97M-V_charge_e": 0.451, "B3LYP-D4_bond_length_Å": 0.974}, "ωB97M-V_levels_eV": {"highest filled": -8.42, "lowest empty": 0.35}, "ωB97M-V_dipole_D": 24.16, "ωB97M-V_SMD_solvation_energy_kJ_per_mol": -476.5, "B3LYP-D4_zero_point_energy_kJ_per_mol": 520.2, "symmetry_number": 1, "searched": {"relaxations by the learned potential": 220, "constitutions ranked by DFT": 30, "forms that DFT began to relax": 9}, "other_forms": [{"form": "[Ga(C₇H₅O₃)(OH)(H₂O)₄]⁺", "spin": "singlet", "shape": "octahedral", "donors": {"carboxyl O of C₇H₅O₃": 1, "H₂O": 4, "OH": 1}, "the_ligands'_movable_protons_are_on": {"phenolic O": 1}, "free_energy_above_it_with_no_outer_waters_kJ_per_mol": {"ωB97M-V": 22.0, "PBE0-D3(BJ)": 21.0, "r²SCAN-D4": 18.4, "LC-ωPBE-D3(BJ)": 25.7}}, {"form": "[Ga(C₇H₅O₃)(OH)(H₂O)₂]⁺", "spin": "singlet", "shape": "trigonal bipyramidal", "donors": {"phenolic O of C₇H₅O₃": 1, "carboxyl O of C₇H₅O₃": 1, "H₂O": 2, "OH": 1}, "the_ligands'_movable_protons_are_on": {"carboxyl O": 1}, "free_energy_above_it_with_no_outer_waters_kJ_per_mol": {"ωB97M-V": 15.3, "PBE0-D3(BJ)": 10.3, "r²SCAN-D4": 16.1, "LC-ωPBE-D3(BJ)": 12.2}}], "B3LYP-D4_harmonic_wavenumbers_cm⁻¹": "41i 24 47 98 103 118 121 139 155 164 180 190 192 206 210 239 262 274 302 325 364 381 409 445 446 476 480 486 506 528 546 590 664 670 682 688 707 721 734 781 821 858 897 899 998 1025 1058 1114 1147 1161 1254 1268 1358 1370 1480 1494 1579 1583 1588 1594 1601 1612 1657 3178 3192 3199 3214 3717 3722 3727 3729 3788 3793 3800 3800", "B3LYP-D4_atoms_Å": "Ga 0.000 0.000 0.000; O -0.714 -0.270 -1.714; C -0.341 0.408 -2.800; C -0.820 -0.072 -4.041; C -0.499 0.557 -5.236; C 0.318 1.699 -5.237; C 0.791 2.187 -4.027; C 0.483 1.572 -2.793; C 1.040 2.213 -1.563; O 0.855 1.652 -0.395; O 1.675 3.274 -1.635; H -1.453 -0.962 -4.029; H -0.886 0.156 -6.177; H 0.577 2.198 -6.174; H 1.424 3.075 -4.009; O -1.700 0.945 0.676; O -0.738 -1.807 0.584; O 0.574 0.168 1.952; O 1.740 -1.035 -0.400; H -2.389 1.019 -0.008; H 2.552 -0.506 -0.312; H -1.199 -1.833 1.441; H 1.212 -0.501 2.258; H 1.889 -1.851 0.108; H 0.963 1.033 2.172; H -1.337 -2.220 -0.063; H -2.134 0.564 1.458", "forms_compared_with_outer_waters": {"about": "Each is from its own search, and as DFT left it. Their free energies are by ωB97M-V and the learned potential's vibrations, and are unsure by about 10 kJ/mol. ", "forms": [{"form": "[Ga(C₇H₄O₃)(H₂O)₄]⁺", "spin": "singlet", "shape": "octahedral", "donors": {"phenolic O of C₇H₄O₃": 1, "carboxyl O of C₇H₄O₃": 1, "H₂O": 4}, "free_energy_kJ_per_mol": 0}, {"form": "[Ga(C₇H₅O₃)(OH)(H₂O)₄]⁺", "spin": "singlet", "shape": "octahedral", "donors": {"carboxyl O of C₇H₅O₃": 1, "H₂O": 4, "OH": 1}, "the_ligands'_movable_protons_are_on": {"phenolic O": 1}, "free_energy_kJ_per_mol": 19}]}, "its_clusters_with_outer_waters": [{"hydrogen_bonds_given_to_the_outer_waters": 8, "hydrogen_bonds_taken_from_them": 4, "ωB97M-V_charge_on_them_e": 0.46, "B3LYP-D4_bonds_to_the_centre_Å": {"carboxyl O of C₇H₄O₃": [1.93], "phenolic O of C₇H₄O₃": [1.931], "H₂O": [1.984, 2.01, 2.02, 2.058]}, "ωB97M-V_chemical_potential_less_that_with_no_outer_waters_kJ_per_mol": -64.8}], "the_first_cluster's_B3LYP-D4_atoms_Å": "Ga 0.000 0.000 0.000; O -0.476 -0.147 -1.866; C -0.652 0.879 -2.700; C -1.368 0.632 -3.894; C -1.599 1.638 -4.824; C -1.119 2.939 -4.600; C -0.401 3.196 -3.441; C -0.149 2.195 -2.478; C 0.652 2.565 -1.285; O 0.738 1.760 -0.288; O 1.253 3.670 -1.233; H -1.741 -0.379 -4.070; H -2.161 1.409 -5.733; H -1.305 3.734 -5.324; H -0.018 4.199 -3.250; O -1.856 0.776 0.436; O -0.641 -1.870 0.364; O 0.372 0.266 1.931; O 1.844 -0.778 -0.272; H -2.599 0.474 -0.164; H 2.551 -0.105 -0.050; H -1.077 -2.024 1.250; H 0.690 -0.434 2.556; H 2.043 -1.573 0.302; H 0.523 1.190 2.278; H -1.260 -2.202 -0.335; H -2.155 0.595 1.370; O 2.728 3.483 1.068; H 3.329 4.235 1.176; H 2.217 3.654 0.232; O -1.061 1.734 4.697; H -0.359 2.137 4.143; H -0.592 1.156 5.318; O 2.840 4.582 -3.302; H 3.691 4.742 -2.868; H 2.250 4.263 -2.581; O 0.584 2.798 2.700; H -0.154 3.140 2.137; H 1.406 3.109 2.253; O 0.922 -1.868 3.445; H -0.027 -2.139 3.407; H 1.171 -1.848 4.382; O 2.446 -2.803 1.361; H 1.918 -2.580 2.164; H 2.114 -3.665 1.067; O -2.625 0.324 2.984; H -3.549 0.523 3.198; H -2.073 0.841 3.631; O 3.759 0.994 0.360; H 4.305 0.667 1.092; H 3.430 1.876 0.658; O -1.503 3.518 1.052; H -1.695 2.615 0.720; H -2.305 3.786 1.525; O -3.807 -0.097 -1.155; H -4.603 -0.332 -0.654; H -3.427 -0.953 -1.456; O -2.158 -2.205 -1.832; H -1.509 -1.506 -2.109; H -2.119 -2.908 -2.497; O -1.688 -2.200 2.787; H -2.339 -2.898 2.954; H -2.144 -1.334 2.950"}], "run_times": ["a search by a learned potential (OrbMol-v2, with a cheap continuum), with single points by B3LYP-D4 in C-PCM water in PySCF, 3 runs (3 to 22 atoms): 18 to 231 s each on 8 vCPUs (AMD EPYC).", "relaxation of the likeliest forms by B3LYP-D4 in C-PCM water, in PySCF, 4 runs (14 to 19 atoms): 64 to 287 s each on 8 vCPUs (AMD EPYC).", "a search by a learned potential (OrbMol-v2, with a cheap continuum), with single points and forces by B3LYP-D4 in C-PCM water in PySCF (22 atoms): 124 s on 8 vCPUs (Intel Xeon).", "relaxation of the likeliest forms by B3LYP-D4 in C-PCM water, in PySCF (3 atoms): 17 s on 4 vCPUs (AMD EPYC).", "vibrations by B3LYP-D4 in C-PCM water, in PySCF, 3 runs (3 to 14 atoms): 5 to 431 s each on 4 vCPUs (AMD EPYC, Intel Xeon).", "def2-TZVPD single points in PySCF, in four functionals in SMD water, and in ωB97M-V also in C-PCM and a vacuum, 8 runs (3 to 19 atoms): 11 to 355 s each on 4 vCPUs (AMD EPYC, Intel Xeon).", "vibrations by B3LYP-D4 in C-PCM water, in PySCF, 9 runs (19 to 30 atoms): 266 to 1,754 s each on 16 vCPUs (AMD EPYC, Intel Xeon).", "a search of outer waters by a learned potential (OrbMol-v2, with a cheap continuum), 12 runs (50 to 66 atoms): 556 to 1,826 s each on 32 vCPUs (AMD EPYC, Intel Xeon).", "relaxation with outer waters by B3LYP-D4 in C-PCM water, in PySCF, 8 runs (50 to 55 atoms): 696 to 1,029 s each on 16 vCPUs (AMD EPYC, Intel Xeon).", "vibrations with outer waters by B3LYP-D4 in C-PCM water, in PySCF, 24 runs (50 to 63 atoms): 1,263 to 3,345 s each on 32 vCPUs (AMD EPYC, Intel Xeon).", "def2-TZVPD single points in PySCF, in three functionals in SMD water, 8 runs (50 to 55 atoms): 912 to 1,303 s each on 16 vCPUs (AMD EPYC).", "a search by a learned potential (OrbMol-v2, with a cheap continuum), with single points and forces by B3LYP-D4 in C-PCM water in PySCF, 4 runs (14 to 30 atoms): 101 to 1,601 s each on 16 vCPUs (AMD EPYC, Intel Xeon).", "relaxation of the likeliest forms by B3LYP-D4 in C-PCM water, in PySCF, 3 runs (30 atoms): 415 to 1,813 s each on 16 vCPUs (AMD EPYC, Intel Xeon).", "def2-TZVPD single points in PySCF, in four functionals in SMD water, and in ωB97M-V also in C-PCM and a vacuum, 9 runs (24 to 30 atoms): 760 to 1,460 s each on 8 vCPUs (AMD EPYC, Intel Xeon).", "relaxation with outer waters by B3LYP-D4 in C-PCM water, in PySCF, 4 runs (63 to 66 atoms): 974 to 1,435 s each on 32 vCPUs (AMD EPYC).", "def2-TZVPD single points in PySCF, in three functionals in SMD water, 4 runs (63 to 66 atoms): 1,492 to 1,826 s each on 32 vCPUs (AMD EPYC)."]}